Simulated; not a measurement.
{"formula": "BaY2O4", "space_group": "Pnma", "property": "point defect", "of": {"defect": "interstitial Y"}, "method": {"name": "HSE06 supercell at one k-point, with the atoms relaxed from where r²SCAN left them after a search in PBEsol, and corrected for its size, with r²SCAN's changes of energy in a larger supercell of 168 atoms", "program": "VASP 6.6.1, with our DFT code for the band gap and the permittivities, and pydefect 0.10.1 for the correction", "known_error": "This sort of defect wasn't checked systematically, but donors' levels deeper than 0.1 eV were 0.3 eV from measured ones on average, and anion vacancies' 0.5 eV; those tests had no larger supercell and no relaxation in the hybrid."}, "notes": ["Charges from +3 to +1 were calculated, in a supercell of 84 atoms whose images lie 10.4 Å apart. There, at one mean-value k-point, away from Γ, VASP relaxed 31 defect structures with PBEsol, and then, with r²SCAN, the best at each charge that the defect held. A relaxation stops, often at its first step in the second functional, once it is predicted to gain under 4 meV more in the first or 8 meV in the second, and that gain is counted. One that runs out of steps may have up to 50 meV left. The size correction (after Kumagai and Oba) uses a static permittivity of 17.5 to 18.7 by axis.", "Each charge's spin was chosen at a k-point that splits degenerate levels, and in PBEsol unless another came close there, so a higher one may be the true one. Only its likeliest places were calculated, so a lower one may have been missed. Only the nearest neighbours are listed, so longer bonds may be left out.", "The remaining notes are on the crystal's structure and ground state.", "The gap in r²SCAN is typically 20 to 30% too narrow, by our tests."], "caution": "Some of these results are doubtful; see the notes after them.", "structure": {"cell": {"a": 10.412, "b": 3.455, "c": 12.127}, "sites": [["Ba", "4c", 0.2468, 0.25, 0.1491], ["Y", "4c", 0.0735, 0.25, 0.3889], ["Y", "4c", 0.078, 0.25, 0.8911], ["O", "4c", 0.0709, 0.25, 0.5742], ["O", "4c", 0.2906, 0.25, 0.8405], ["O", "4c", 0.384, 0.25, 0.5183], ["O", "4c", 0.4813, 0.25, 0.283]], "relaxed_in": "r²SCAN", "starting_structure": "a calculated one from the Materials Project"}, "values": {"host_band_gap_eV": 4.85, "stable_charges": [3, 2, 1, 0], "further_charges_may_be_stable": true, "transition_levels": [{"charges": "+3/+2", "above_valence_band_eV": 4.43, "below_conduction_band_eV": 0.42}, {"charges": "+2/+1", "above_valence_band_eV": 4.47, "below_conduction_band_eV": 0.37}, {"charges": "+1/0", "above_valence_band_eV": null, "below_conduction_band_eV": null}], "capture_of_a_carrier": {"charge_before": 2, "captures": "hole", "zero_phonon_line_eV": 4.43, "relaxation_energy_eV": 0.86, "mean_phonon_energy_meV": 52, "huang_rhys_factor": 16.6, "classical_barrier_to_nonradiative_capture_eV": 3.68, "emission_peak_if_radiative_eV": 3.56, "emission_width_at_300_K_eV": 0.57}}, "ground_state": {"method": "r²SCAN", "program": "our DFT code", "energy_above_hull_meV_per_atom": 0, "magnetic_order": "none"}, "notes_on_the_results": {"notes": ["VASP then relaxed the perfect cell and four of the defect's structures in HSE06, on the same lattice. The perfect cell's atoms moved by up to 0.01 Å, which gained 0.02 eV, and the defect's structures were given the same moves beforehand. The valence-band top is the perfect cell's highest level, moved by r²SCAN's step from its k-point to the true top. The gap of 4.85 eV is HSE06's by our DFT code on r²SCAN's structure, plus the 0.01 eV by which relaxing widened it at the cell's k-point.", "With r²SCAN, VASP also relaxed the states that are stable or nearly so in a larger supercell, of 168 atoms whose images lie 14.7 Å apart, and corrected them likewise. That changed their energies by −0.22 eV at +3, −0.12 eV at +2 and −0.09 eV at +1. HSE06 wasn't run in that cell, and its energies at those charges are given the same changes. A still larger cell might move a level by up to as much again, either way.", "As the Fermi level rises through the gap, the defect's charge goes from +3 to +2, then +1, then 0. (+3/+2) lies 4.43 eV above the valence-band top and 0.42 eV below the conduction-band bottom. (+2/+1) lies 4.47 eV above the valence-band top and 0.37 eV below the conduction-band bottom. (+1/0) isn't settled: at a charge of 0, its electron might trap itself in so polar a crystal, and no distortion that would trap it was calculated. It isn't known whether the defect can turn negative.", "Counting from the valence-band top, the study from r²SCAN's energies, in HSE06's gap of 4.84 eV on r²SCAN's structure, has (+3/+2) at 4.12 eV; (+2/+1) unsettled at 4.63 eV; (+1/0) not settled. That study's energy at a charge of +2 isn't plain r²SCAN's, whose self-interaction tends to spread a carrier. The trapped electron's energy is taken from its orbital, as calculated in the same structure without that carrier. Not all of that study's levels are settled.", "At a charge of +3, it has 5 O at 2.06 to 2.25 Å, and one Ba atom has moved 0.9 Å away from it. At a charge of +2, with one unpaired electron and 59% of the atoms' spin on one Y and one Ba, it has 5 O at 2.13 to 2.40 Å, and one Ba atom has moved 1.0 Å away from it. At a charge of +1, it has 5 O at 2.21 to 2.46 Å and 1 Ba at 2.63 Å, and one Ba atom has moved 1.1 Å away from it.", "The defect's own relaxation in HSE06 gained 0.04 eV at +3, 0.04 eV at +2 and 0.04 eV at +1. With self-interaction taken out, the study in r²SCAN traps an electron 0.71 eV from the conduction-band bottom, at a charge of +2. Methods can differ by half an eV or more on such a carrier, even on one structure.", "At a charge of +2 the defect can capture a hole from the valence-band top, which frees 4.43 eV. The atoms then move, by 4.8 amu^½ Å in mass-weighted distance, and give 0.86 eV to phonons, so the emission peaks at 3.56 eV. Of that relaxation, 0.31 eV is the correction for the cell's size, mostly for the ions' polarisation beyond it. The motion and its forces are only those within the cell. By the forces that set off that motion, the phonons' mean energy is 52 meV, and so the Huang–Rhys factor is 17. That makes the band 0.50 eV wide at half its height in the cold, and 0.57 eV at 300 K. The two states' parabolas cross 3.7 eV up, which is the classical barrier to capture without light. Any error in HSE06's gap passes into these energies. Stiff modes rule the phonons' mean energy, so the Huang–Rhys factor is a lower bound. In our one test, HSE06 put the emission of C in GaN 0.6 eV too low.", "The charge +2 is stable by only 0.02 eV, which is within this method's error, so it may not be stable at all. HSE06 often makes so wide a gap too narrow, by a few tenths of an eV or, in the widest, by over 2 eV, so levels may lie further from one edge or both than is given, and one just inside the true gap may be missed.", "The remaining notes are on the crystal's structure and ground state.", "Learned potentials relaxed some other structures of this formula and put them higher, and DFT didn't calculate them, so one may still be lower."]}, "run_times": {"this_property": ["Our DFT code, r²SCAN single point (28 atoms, 24 k-points): 22 s on 4 vCPUs (Intel Xeon 6975P-C).", "Our DFT code, HSE06 single point with band energies (28 atoms, 12 k-points, bands at 4 k-points): 2.0 min on 16 vCPUs (AMD EPYC).", "Our DFT code, r²SCAN single point with band energies (28 atoms, 48 k-points, bands at 4 k-points): 22 s on 4 vCPUs (Intel Xeon 6975P-C).", "Our DFT code, r²SCAN DFPT Γ-point phonons, permittivity and Born charges with their ground state (28 atoms, 24 k-points, further k-points of its own for the field's response): 56 s on 16 vCPUs (AMD EPYC).", "pydefect, finite-size charge corrections, 51 runs: 2 to 10 s each on 4 vCPUs, summing to 2.2 min.", "Its runs, timed or not, include those on the perfect crystal, and the semilocal search for the defect's structures."]}}